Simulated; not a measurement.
{"formula": "TaPd9Sb2", "space_group": "P4/mmm", "property": "Bader charges", "method": {"name": "r²SCAN, with Bader's analysis of the density", "program": "our DFT code", "known_error": "In our tests on over 100 crystals, our DFT code's and VASP's mean charges of an element differed by 0.01 e in the median, and by about 0.3 e at most, in perchlorates, where our DFT code's match a calculation with all the electrons."}, "notes": ["Sites are numbered by element in the order of the structure's list, and are given only where an element's atoms differ by 0.05 e or more.", "A Bader charge is not an oxidation state: in a salt it's usually smaller, and in an alloy it also counts how the atoms share the space.", "Our own script averages the atoms' charges, and gives any maximum of the density on a bond between two like atoms of a non-metal or metalloid to those atoms.", "Electrons between the atoms, as in an electride, count as an atom's unless the density has a maximum there.", "The values leave out spin–orbit coupling."], "values": {"mean_charges_e": {"Ta": 1.65, "Pd": -0.3, "Sb": 0.5}, "charges_of_unlike_sites_e": {"Pd1": -0.42, "Pd2": -0.22, "Pd3": -0.23, "Pd4": -0.34}, "mean_basin_volumes_Å3": {"Ta": 12.8, "Pd": 15.9, "Sb": 18.0}}, "structure": {"cell": {"a": 3.973, "c": 12.167}, "sites": [["Ta", "1a", 0, 0, 0], ["Pd", "1c", 0.5, 0.5, 0], ["Pd", "2e", 0, 0.5, 0.5], ["Pd", "2h", 0.5, 0.5, 0.3239], ["Pd", "4i", 0, 0.5, 0.1546], ["Sb", "2g", 0, 0, 0.3379]], "relaxed_in": "r²SCAN", "starting_structure": "a calculated one from the Alexandria database"}, "ground_state": {"method": "r²SCAN", "program": "our DFT code", "energy_above_hull_meV_per_atom": 52, "magnetic_order": "none"}, "run_times": {"this_property": ["Our DFT code, r²SCAN single point with Bader charges (12 atoms, 486 k-points): 63 s on 4 vCPUs (Intel Xeon)."]}}